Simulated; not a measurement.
{"formula": "TiGeO4", "space_group": "Cmmm", "property": "point defect", "of": {"defect": "Cl on O's site", "site": ["O", "4h", 0.2002, 0, 0.5]}, "method": {"name": "r²SCAN supercell at one k-point, searched from several starting structures in PBEsol, relaxed in VASP, given its energies by single points in our DFT code, corrected for its size, and set against HSE06's band edges", "program": "VASP 6.6.1 for the supercells' structures, with our DFT code for their energies, our DFT code for the band edges and the permittivity, and pydefect 0.10.1 for the correction", "known_error": "Twenty donors' levels were 0.15 eV from measured ones on average, but the seven deeper than 0.1 eV were 0.4 off and the worst 1.4; formation energies were 0.5 eV off for Schottky and Frenkel pairs, nearly all in halides, and a like calculation of neutral oxygen vacancies was 0.8 eV off. All those tests but the oxygen vacancies' had VASP's energies for the supercells, and not our DFT code's. The cells weren't relaxed again in our DFT code, which would usually change the energies only slightly. A capture's relaxation and emission peak are more sensitive to that."}, "notes": ["Charges from +1 to −1 were calculated, in a supercell of 78 atoms whose images lie 9.5 Å apart. There, at one mean-value k-point, away from Γ, VASP relaxed eleven defect structures with PBEsol, and then, with r²SCAN, the best at each charge that the defect held. A relaxation stops, often at its first step in the second functional, once it is predicted to gain under 4 meV more in the first or 8 meV in the second, and that gain is counted. One that runs out of steps may have up to 50 meV left. The size correction (after Kumagai and Oba) uses a static permittivity of 23 to 109 by axis. Of two sites it is on the one that is lowest at a charge of +1, by 0.01 eV in PBEsol. Its other charges were started only there, and on another site its levels may differ.", "Only the nearest neighbours are listed, so longer bonds may be left out. In such a compound of Ti, HSE06's gap may be too wide as well as too narrow, and the levels' depths err with it. The edges' error also passes into the formation energies of charged states, and of those with a shallow or localised carrier.", "The remaining notes are on the crystal's structure and ground state.", "The gap in r²SCAN is typically 20 to 30% too narrow, by our tests."], "caution": "Some of these results are doubtful; see the notes after them.", "structure": {"cell": {"a": 6.384, "b": 6.42, "c": 2.894}, "sites": [["Ti", "2a", 0, 0, 0], ["Ge", "2c", 0.5, 0, 0.5], ["O", "4h", 0.2002, 0, 0.5], ["O", "4i", 0, 0.3098, 0]], "relaxed_in": "r²SCAN", "starting_structure": "a calculated one, made by putting other elements into a structure from the Materials Project or the Crystallography Open Database and relaxing it with the learned potential PET-OMat"}, "values": {"host_band_gap_eV": 2.9, "stable_charges": [1, 0], "further_charges_may_be_stable": true, "transition_levels": [{"charges": "+1/0", "above_valence_band_eV": 2.75, "below_conduction_band_eV": 0.15, "kind": "electron localised at the defect"}], "formation_energy_with_fermi_level_at_valence_band_top_eV": {"+1": 0.22, "0": 2.97}, "formation_energy_with_fermi_level_in_mid_gap_eV": 1.67, "growth_for_these_energies": {"favours_the_defect": "most", "chemical_potentials_from_elements_at_0_K_eV": {"Cl": -1.37, "O": -2.73}, "in_equilibrium_with": ["the phases into which the crystal would decompose, in its place", "elemental Ge", "solid GeO₂ from the Materials Project", "solid GeCl₄ from the Materials Project"]}, "unpaired_electrons": {"+1": 0, "0": 1}, "capture_of_a_carrier": {"charge_before": 0, "captures": "hole", "zero_phonon_line_eV": 2.75, "relaxation_energy_eV": 0.7, "mean_phonon_energy_meV": 75, "huang_rhys_factor": 9.3, "classical_barrier_to_nonradiative_capture_eV": 1.51, "emission_peak_if_radiative_eV": 2.05, "emission_width_at_300_K_eV": 0.57}}, "ground_state": {"method": "r²SCAN", "program": "our DFT code", "energy_above_hull_meV_per_atom": 15, "magnetic_order": "none"}, "notes_on_the_results": {"notes": ["Aligned by the mean electrostatic potential, HSE06's valence-band top lies 0.77 eV below r²SCAN's, and its conduction-band bottom 0.44 eV above r²SCAN's, whose gap is 1.68 eV with the supercell's settings. Unless it is said below, a deep level stays put while those edges move, so its depth changes by that edge's shift.", "The formation energies and levels are from single points in our DFT code with r²SCAN, at the same k-point, on the structures that VASP relaxed: the perfect cell's and the defect's at a charge of +1, and also as the trapped electron distorts it. The elements' energies are our DFT code's too, as the chemical potentials are. The structures, the spins, the orbitals that decide which states count and the relaxation that follows a capture are VASP's. So are r²SCAN's own gap and band edges above.", "At the level (+1/0) the electron is localised on a pair of Ti that were 2.83 Å apart. Its energy is taken from the orbital that it fills, in the distorted cell with that orbital empty, since r²SCAN would spread it out, and moves with the conduction-band bottom from r²SCAN to HSE06. It isn't known whether the defect can turn negative, since no starting structure put a second electron into the first one's distortion.", "At a charge of +1, it has 1 Ge at 2.18 Å and 2 Ti at 2.27 Å, where O had 1 Ge at 1.91 Å and 2 Ti at 1.93 Å. At a charge of 0 the defect has the localised electron. It is shared by two Ti, which close from 2.83 to 2.71 Å and hold 46% and 24% of its orbital.", "These energies put the crystal 15 meV per atom above its competing phases of other formulas, which is within the functional's error, so it is taken as level with them, which narrows the chemical potentials' range or fixes them.", "At a charge of 0 the defect can capture a hole from the valence-band top, which frees 2.75 eV. The atoms then move, and give 0.70 eV to phonons, so the emission peaks at 2.05 eV. Of that relaxation, 0.30 eV is the correction for the cell's size, mostly for the ions' polarisation beyond it. The motion and its forces are only those within the cell. By the forces that set off that motion, the phonons' mean energy is 75 meV, and so the Huang–Rhys factor is 9.3. That makes the band 0.54 eV wide at half its height in the cold, and 0.57 eV at 300 K. The two states' parabolas cross 1.5 eV up, which is the classical barrier to capture without light. Any error in HSE06's gap passes into these energies. Stiff modes rule the phonons' mean energy, so the Huang–Rhys factor is a lower bound. In our tests in GaN, this method's emission peaks were 0.15 to 0.9 eV too low.", "At a charge of −1 the extra electrons spread widely from each of the search's usual starting structures that settled in PBEsol, whose conduction band lies too low. So four distorted starting structures were relaxed again at a k-point where that band lies 0.31 eV higher. None gave a settled structure with those electrons localised in the gap. A DX centre isn't ruled out.", "Cl₂ and O₂ are taken as no richer than at 1000 K and 1 bar, and all else is at 0 K. The supercell's shape and volume were held, and the strain around this Cl reaches its images, so the formation energies may be too high or too low."]}, "run_times": {"this_property": ["Our DFT code, r²SCAN single point, 4 runs: from 5 s (6 atoms, 144 k-points) to 69 s (78 atoms, 1 k-point) on 4 vCPUs (Intel Xeon), summing to 2.0 min.", "Our DFT code, HSE06 single point with band energies (6 atoms, 200 k-points, bands at 1 k-point): 20 s on 16 vCPUs (Intel Xeon).", "Our DFT code, r²SCAN single point with band energies, 2 runs (6 atoms, 432 k-points): 5 s (bands at 4 k-points) and 16 s (bands at 23 k-points) on 4 vCPUs.", "Our DFT code, r²SCAN DFPT Γ-point phonons, permittivity and Born charges with their ground state (6 atoms, 252 k-points, further k-points of its own for the field's response): 43 s on 4 vCPUs (Intel Xeon 6975P-C).", "Our DFT code, r²SCAN DFPT Γ-point phonons with their ground state (6 atoms, 1,000 k-points): 91 s on 4 vCPUs (Intel Xeon Platinum 8488C).", "pydefect, finite-size charge corrections, 14 runs: 2 to 5 s each on 4 vCPUs, summing to 41 s.", "Its runs, timed or not, include those on the perfect crystal, and any on an element, but not those behind its hull of competing phases."]}}